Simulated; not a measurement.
{"formula": "CdTe", "space_group": "Pmmn", "property": "electric field gradients and quadrupole couplings", "method": {"name": "r²SCAN+rVV10", "program": "dft", "known_error": "In our tests on 74 crystals, 83 quadrupole couplings of various elements lay typically 10% from the measured ones, and within 25% four times in five, though small ones can be far off."}, "notes": ["The gradients are for atoms at rest. Vzz is the tensor's principal value of largest size. A site's number counts its element's sites in the structure's order.", "Spin–orbit coupling is left out, which can move the gradients at and beside Te. In our tests it moved some heavy elements' by next to nothing, and Bi's in Bi₂Se₃ by over half.", "The remaining notes are on the crystal's structure and ground state.", "The gap in r²SCAN+rVV10 is typically 20 to 30% too narrow, by our tests.", "With spin–orbit coupling a gap in r²SCAN+rVV10 is usually too narrow, so it needn't be nearer the real one than the gap without."], "caution": "The crystal's structure or ground state is in some doubt; see the notes after the results.", "structure": {"origin_choice": 2, "cell": {"a": 4.587, "b": 14.153, "c": 6.341}, "sites": [["Cd", "2a", 0.25, 0.25, 0.0302], ["Cd", "4e", 0.25, 0.6026, 0.5194], ["Te", "2b", 0.25, 0.75, 0.2276], ["Te", "4e", 0.25, 0.0717, 0.2343]], "relaxed_in": "r²SCAN+rVV10", "starting_structure": "a calculated one from the Alexandria database"}, "values": {"sites": {"Cd1": {"Vzz_1e21_V_per_m2": 2.05, "asymmetry": 0.39, "Vzz_axis": "along c"}, "Cd2": {"Vzz_1e21_V_per_m2": 13.1, "asymmetry": 0.03, "Vzz_axis": "towards a neighbouring Te"}, "Te1": {"Vzz_1e21_V_per_m2": 7.1, "asymmetry": 0.13}, "Te2": {"Vzz_1e21_V_per_m2": -16.4, "asymmetry": 0.26}}}, "ground_state": {"method": "r²SCAN+rVV10", "program": "dft", "energy_above_hull_meV_per_atom": 87, "magnetic_order": "none"}, "notes_on_the_results": {"notes": ["The remaining notes are on the crystal's structure and ground state.", "The crystal's relaxation moved far from the starting structure.", "The crystal lies 87 meV per atom above another structure of this formula, a measured one (COD 9008840) in space group F-43m."]}, "run_times": {"this_property": ["r²SCAN+rVV10 single point with electric field gradients (12 atoms, 100 k-points): 44 s on 4 vCPUs (AMD EPYC)."]}}